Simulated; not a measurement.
{"formula": "Sc4RhCu2Zn", "space_group": "R-3m", "property": "orbital make-up of the electronic states", "method": {"name": "r²SCAN, with Löwdin's projections of the states", "program": "our DFT code", "known_error": "In our tests on 61 crystals, our DFT code and VASP agreed within 0.05 eV on a centre and 1 point on a share nine times in ten, but another choice of orbitals often changes a share by 10 to 60% of itself, and typically moves a centre by 0.1 eV, or by 0.3 for an early metal's d and 0.7 for a metal's p."}, "notes": ["Our DFT code projects the states on free atoms' orbitals, made orthogonal by Löwdin's method, and our own script averages over energy, so counts and shares are approximate.", "A shell's centre is the mean energy of the middle 80% of its filled states, over all its element's atoms, and its marks are the means around their 10% and 90% points. Its count includes its share of the bonds, so a formally empty shell has one too.", "In our tests against measurement (in arXiv:1505.05245 and arXiv:2007.11150), r²SCAN put the d states of Zn and Cd 1.6 to 3.2 eV too high.", "Energies are from the Fermi level, and states are counted down to −12 eV, or −17 for Sc 3d and Zn 3d. A shell may have gaps between its marks, so its centre is a mean and needn't be a level. Weight in a distant band can pull a mark far out, and the centre too.", "Densities of states are of both spins, and are converged to about 5%, except beside narrow peaks and in dips. Those at the Fermi level are averaged over about 0.1 eV, so beside a steep edge they take in its tail.", "The rest of the states lies in shells that aren't named, such as most elements' outer s, or in no orbital, as between the atoms. Most metals' empty p shells aren't projected on, so their neighbours' counts and shares take in part of that weight.", "The d shell of Sc is wide enough to take in part of the neighbours' states, so its weight in the filled states and at the Fermi level can be too high."], "structure": {"cell": {"a": 4.603, "c": 22.548}, "sites": [["Sc", "6c", 0, 0, 0.1218], ["Sc", "6c", 0, 0, 0.3724], ["Rh", "3a", 0, 0, 0], ["Cu", "6c", 0, 0, 0.2471], ["Zn", "3b", 0, 0, 0.5]], "relaxed_in": "r²SCAN", "starting_structure": "a calculated one from the Alexandria database"}, "values": {"filled_shells": {"Sc 3d": {"electrons_per_atom": 1.9, "centre_eV": -1.95, "lower_mark_eV": -4.1, "upper_mark_eV": -0.3}, "Rh 4d": {"electrons_per_atom": 8.4, "centre_eV": -2.81, "lower_mark_eV": -3.8, "upper_mark_eV": -1.9}, "Cu 3d": {"electrons_per_atom": 9.7, "centre_eV": -3.28, "lower_mark_eV": -3.7, "upper_mark_eV": -2.5}, "Zn 3d": {"electrons_per_atom": 9.9, "centre_eV": -7.25, "lower_mark_eV": -7.3, "upper_mark_eV": -7.2}}, "states_at_the_fermi_level_per_eV_per_atom": 0.61, "mean_states_per_eV_per_atom_in_ranges_from_the_fermi_level": {"−1.5 to 0 eV": 0.54, "−0.3 to 0 eV": 0.67, "0 to 0.3 eV": 0.54, "0 to 1.5 eV": 0.79}, "shares_at_the_fermi_level_percent": {"Sc 3d": 60, "Cu 3d": 5, "Rh 4d": 5, "the rest": 30}, "states_at_the_fermi_level_per_eV_per_atom_of_its_element": {"Sc 3d": 0.73, "Rh 4d": 0.22, "Cu 3d": 0.13, "Zn 3d": 0.015}}, "ground_state": {"method": "r²SCAN", "program": "our DFT code", "energy_above_hull_meV_per_atom": 2, "magnetic_order": "none"}, "notes_on_the_results": {"notes": ["Within 1.5 eV of the Fermi level the density of states, per eV and atom and averaged over about 0.1 eV, is highest (1.37) at the upper end of that range. Within 1.5 eV of the Fermi level it is lowest (0.29) at −1.40 eV."]}, "run_times": {"this_property": ["Our DFT code, r²SCAN single point with density of states (8 atoms, 9×9×9 k-mesh, 17×17×17 k-mesh for the density of states): 26 s on 16 vCPUs (AMD EPYC)."]}}